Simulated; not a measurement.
{"formula": "BiVO4", "space_group": "I4_1/a", "property": "surface energy and band edges", "of": {"face": "(1 1 2)", "termination": "O, with O at 0.86 Å beneath it as cut"}, "method": {"name": "r²SCAN on a slab, with HSE06 for the band edges that are marked so", "program": "dft", "known_error": "In our tests on ten faces, ionisation energies were on average 0.4 eV off in HSE06 and 0.8 in r²SCAN, and up to 1.1 and 1.7 too low (MgO), and seven faces' affinities 0.3 and 0.4 eV off on average, and up to 0.9 and 1.2; the surface energy is untested."}, "notes": ["The band edges are the crystal's own, and leave out the face's states in the gap.", "The cut isn't flat, but goes round some atoms.", "The cut breaks 16.1 Bi–O (2.43 to 2.47 Å) bonds per nm², for the two new faces together.", "The slab is bare and stoichiometric. A learned potential (PET-OMat) chose its cut and starting positions, from which r²SCAN relaxed it, with its middle held. A reconstruction may have been missed.", "The remaining notes are on the crystal's structure and ground state.", "With spin–orbit coupling a gap in r²SCAN is usually too narrow, so it needn't be nearer the real one than the gap without."], "values": {"surface_energy_J_per_m2": 0.53, "ionisation_energy_eV": 7.14, "electron_affinity_eV": 4.72, "ionisation_energy_hse06_eV": 7.61, "electron_affinity_hse06_eV": 4.32, "gap_at_face_eV": 2.28, "empty_surface_states_below_conduction_bottom_eV": 0.14, "tensile_surface_stress_averaged_over_directions_N_per_m": 0.1, "outer_atoms_move_out_from_slab_middle_A": {"O": -0.17}}, "structure": {"origin_choice": 2, "cell": {"a": 5.121, "c": 11.621}, "sites": [["Bi", "4a", 0, 0.25, 0.125], ["V", "4b", 0, 0.25, 0.625], ["O", "16f", 0.1391, 0.0011, 0.7037]], "relaxed_in": "r²SCAN", "starting_structure": "a measured one from the Crystallography Open Database", "slab": {"atoms": 72, "thickness_A": 18.4, "surface_cell": {"a": 6.85, "b": 7.24, "gamma": 90.0}}}, "ground_state": {"method": "r²SCAN", "program": "dft", "energy_above_hull_meV_per_atom": 0, "magnetic_order": "none"}, "notes_on_the_results": {"notes": ["The values leave out spin–orbit coupling, which takes the crystal's gap from 2.42 to 2.28 eV, and can move both band edges.", "The remaining notes are on the crystal's structure and ground state.", "The crystal's relaxation began in space group C2/c with 12 atoms in the primitive cell, and ended within 0.03 Å of the higher symmetry of space group I4_1/a.", "Without spin–orbit coupling, a wide gap in r²SCAN of an oxide of Bi is typically within about 10% of the measured edge of absorption."]}, "run_times": {"this_property": ["The learned potential PET-OMat, first guess at the structure, which DFT may not use (12 atoms): 7 s on 4 vCPUs (Intel Xeon).", "The learned potential PET-OMat, screening and relaxations of candidate slabs, 3 runs (at most 128 atoms): from 1.7 min (1 face) to 7.8 min (13 faces) on 16 vCPUs (AMD EPYC), summing to 11 min.", "r²SCAN relaxation in a fixed cell (24 atoms, 16 k-points, cell with vacuum, 6 steps): 22 s on 4 vCPUs (AMD EPYC 9R45).", "r²SCAN relaxation in a fixed cell, 4 runs (cell with vacuum): from 28 s (36 atoms, 16 k-points, 7 steps) to 43 s (72 atoms, 9 k-points, 9 steps) on 16 vCPUs (AMD EPYC), summing to 2.2 min.", "r²SCAN relaxation in a fixed cell (36 atoms, 12 k-points, cell with vacuum, 7 steps): 4 s on one H100 GPU.", "r²SCAN single point, 9 runs: from 6 s (12 atoms, 72 k-points) to 59 s (48 atoms, 9 k-points, cell with vacuum) on 4 vCPUs, summing to 3.0 min.", "r²SCAN single point, 3 runs (cell with vacuum): from 15 s (48 atoms, 4 k-points) to 26 s (72 atoms, 9 k-points) on 16 vCPUs (AMD EPYC), summing to 58 s.", "r²SCAN single point with band energies, 3 runs (cell with vacuum): from 23 s (36 atoms, 16 k-points, bands at 38 k-points) to 43 s (60 atoms, 12 k-points, bands at 29 k-points) on 16 vCPUs (AMD EPYC), summing to 1.8 min.", "r²SCAN single point with band energies, 2 runs (12 atoms, bands at 1 k-point): 5 s (75 k-points) and 5 s (4×4×4 k-mesh) on 4 vCPUs (AMD EPYC).", "HSE06 single point with band energies (12 atoms, 75 k-points, bands at 5 k-points): 16 s on 16 vCPUs (AMD EPYC).", "HSE06 single point, 3 runs (cell with vacuum): from 86 s (24 atoms, 9 k-points) to 9.8 min (48 atoms, 4 k-points) on 16 vCPUs (AMD EPYC), summing to 17 min.", "Together these used 9.2 vCPU-hours and 4 s of an H100.", "These runs were for 3 cuts of its faces together."]}}